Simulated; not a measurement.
{"step": "Ge• + H₂O → Ge–OH + H", "site": "a dangling bond on Ge, backed by two Si and one Ge", "place": "0.9 Å into the Si₀.₇₅Ge₀.₂₅ from interface 1, relaxed Si₀.₇₅Ge₀.₂₅(001) under SiO₂", "stack": "SiO₂ on relaxed Si₀.₇₅Ge₀.₂₅(001)", "series": ["a molecule that passivates one dangling bond and frees an H atom (at H106, a dangling bond on Ge, backed by two Si and one Ge) in a stack of SiO₂ on relaxed Si₀.₇₅Ge₀.₂₅(001), by the molecule", "the step X• + H₂O → X–OH + H (X is the site's own atom), at the dangling bonds in a stack of SiO₂ on relaxed Si₀.₇₅Ge₀.₂₅(001)", "X• + H₂O → X–OH + H (X is the site's own atom), at the dangling bond that H106 leaves in a stack of SiO₂ on relaxed Si₀.₇₅Ge₀.₂₅(001), and in stacks of the same bonding, by the channel's share of Ge"], "model": "The clean cell has 212 atoms and is 11.0 × 11.0 Å in the plane. It repeats 18 Å of Si₀.₇₅Ge₀.₂₅ and 12 Å of amorphous SiO₂, with no vacuum. In the plane the Si₀.₇₅Ge₀.₂₅ has r²SCAN's lattice constant (a = 5.495 Å). The alloy is ordered, but its atoms that bond to the film's anions are all Si, and those that bear H are Ge. Its band edges are those of a 16-atom cell of another order, which in r²SCAN lay within 0.06 eV (about 10% of the gap) of the mean of six random 64-atom ones. The film is one small, fully bonded network of about 2.3 g/cm³, which stands in for the glass. The channel's atoms with one, two and three bonds to O number 5, 2 and 1 at interface 1, and 4, 3 and 2 at interface 2. The cell has the bonds of a model of SiO₂ on relaxed Si₀.₅Ge₀.₅(001). That is one of 48 networks that were annealed by switching bonds under a model of springs, with four H atoms on chosen sorts of site. The learned potential PET-MAD relaxed the lowest, and r²SCAN chose among eight for a low energy, a clean gap, a small field in the channel and a usual density. The cell was aged until 47 anneals and pushes with PET-MAD proposed nothing that r²SCAN put 0.01 eV lower. r²SCAN then relaxed its atoms and its period. A real interface has many local structures, and this is only one. The alloy's order has two planes of pure Si and two of half Ge in turn, which a trend with depth will follow.", "method": "Plane-wave PAW DFT in our DFT code, with waves that fade out about a cutoff of 510 eV and end at 561, the one k-point (¼, ¼, ¼) and 0.01 eV of Gaussian smearing. A model of springs sketched routes for this step, with its possible partners and the sides from which they meet. A learned potential followed those, and proposed 4 routes. The meta-GGA r²SCAN took a single point at each one's top, and relaxed the ends of each, with all atoms free in a fixed lattice. It ran a climbing-image nudged elastic band of five inner images on 3 of them, and the one with about the lowest top is given, with a preference for the named bonds and for low ends. The screened hybrid HSE06 then relaxed that route's ends and band again. The values in the double range-separated hybrid HISS and the long-range corrected hybrid LC-ωPBE are single points on HSE06's structures. The values in r²SCAN+rVV10 and the GGA RPBE are single points on r²SCAN's structures. The periodic images of each stage's fitted dipole are removed by this study's own model of layered dielectrics. Every functional's start, top and end were solved with a search for lower electronic states. This is one step at one site of one model, and another mechanism can be lower. The energies have no vibrations, tunnelling or temperature.", "known_errors": "Against 10 measured activation energies of H₂'s reaction with dangling bonds and of the H's loss, with zero-point terms, HSE06 was 0.35 eV off on average (16% of their size). That missed our marks, but beat predicting no change between like cases. The others' mean misses were: HISS 0.36 eV (17%), r²SCAN 0.39 eV (18%). At the Si and Ge of a channel, its barriers counted from H₂ in the gas were on average 0.33 eV too low (21%), and its energies to free an H atom 0.48 eV too high (18%). Some of the measured barriers count from H₂ dissolved in the oxide, which could move that first error by 0.1 eV (6%) either way. Those are all in Si, SiGe, SiC or SiO₂, and no other material's, passivant's or step's energy was checked. In 162 cases drawn at random, a wider search from another seed found a top over 0.1 eV lower in r²SCAN for 11, by up to 1.05 eV (65% of its barrier). In 124 cases, VASP's r²SCAN barrier on the same structures differed by 0.01 eV on average (0.9%). A site alone was relaxed once from the clean stack's structure, with no search for lower forms. ", "notes": ["In HSE06 and r²SCAN the H that is given off ends bonded to Si97, and not as a free atom.", "In HSE06 the program warned that an end may lie above its minimum, which would make the barrier from it too low."], "conventions": "The reaction energy is the end's less the start's. Each is this route's own local minimum, with the reactants or the products side by side, and their lowest form can lie well under it. Atoms keep their numbers in the clean stack, but for added ones and the site's own H, which follow those, and z runs across the layers. Each near atom is given in one periodic image, so a bond may cross the cell's edge. An IAO charge is an atom's charge in our DFT code's intrinsic atomic orbitals.", "bonds_in_HSE06": {"broken": ["Si90–Si97", "O213–H215"], "formed": ["Si97–H215", "Ge102–O213"]}, "barrier_eV": {"HSE06": 0.9, "HISS": 0.97, "LC-ωPBE": 0.96, "r²SCAN": 0.8, "r²SCAN+rVV10": 0.81, "RPBE": 0.78}, "reverse_barrier_eV": {"HSE06": 0.7, "HISS": 0.84, "LC-ωPBE": 0.87, "r²SCAN": 0.7, "r²SCAN+rVV10": 0.69, "RPBE": 0.59}, "reaction_energy_eV": {"HSE06": 0.2, "HISS": 0.13, "LC-ωPBE": 0.09, "r²SCAN": 0.1, "r²SCAN+rVV10": 0.13, "RPBE": 0.19}, "eV over the neutral dangling bond alone and H₂O in the gas": {"start": {"HSE06": 0.29, "HISS": 0.3, "LC-ωPBE": 0.36, "r²SCAN": 0.08, "r²SCAN+rVV10": -0.14, "RPBE": 0.63}, "top": {"HSE06": 1.18, "HISS": 1.27, "LC-ωPBE": 1.32, "r²SCAN": 0.88, "r²SCAN+rVV10": 0.68, "RPBE": 1.41}, "end": {"HSE06": 0.49, "HISS": 0.43, "LC-ωPBE": 0.45, "r²SCAN": 0.18, "r²SCAN+rVV10": -0.01, "RPBE": 0.82}}, "agreement_of_the_functionals": {"spread_of_the_barrier": "0.19 eV, or 21% of HSE06's barrier", "all_give_the_reaction_energy_one_sign": true}, "paths": {"HSE06": {"distance_along_it_angstrom": [0.0, 1.5, 2.42, 4.4, 5.3, 6.38, 7.5], "uncorrected_energy_eV": [0.0, -0.04, 0.03, 0.2, 0.9, 0.58, 0.2], "lengths_angstrom": {"Si90–Si97": [2.42, 2.43, 2.42, 2.43, 2.45, 2.94, 3.3], "Si97–H215": [3.47, 3.87, 3.4, 2.5, 1.72, 1.5, 1.54], "Ge102–O213": [2.52, 2.39, 2.41, 2.32, 1.85, 1.79, 1.79], "O213–H215": [0.96, 0.97, 0.96, 0.97, 1.37, 2.25, 2.76]}}, "r²SCAN": {"distance_along_it_angstrom": [0.0, 1.07, 2.29, 3.21, 4.04, 4.81, 5.62], "uncorrected_energy_eV": [0.0, 0.08, 0.19, 0.8, 0.63, 0.27, 0.1], "lengths_angstrom": {"Si90–Si97": [2.43, 2.43, 2.44, 2.46, 2.69, 3.16, 3.29], "Si97–H215": [3.4, 3.0, 2.52, 1.76, 1.52, 1.52, 1.55], "Ge102–O213": [2.55, 2.37, 2.33, 1.88, 1.8, 1.8, 1.8], "O213–H215": [0.97, 0.96, 0.97, 1.32, 2.06, 2.52, 2.76]}}}, "hydrogen's_vibrations_in_r²SCAN": {"moving_atoms_with_all_others_held": ["H215"], "harmonic_modes_per_cm": {"start": [581, 1148, 3557], "top": ["630i", 655, 1052], "end": [684, 759, 1589]}, "zero_point_energy_to_add_eV": {"barrier": {"H": -0.222, "D": -0.157}, "reverse_barrier": {"H": -0.082, "D": -0.058}, "reaction_energy": {"H": -0.14, "D": -0.099}}}, "rates": {"about": "Estimates as (kT/h) exp(−barrier/kT), with any zero-point term above, and with no entropy or tunnelling. They are for atoms that already lie as at that end, so the supply of a reactant isn't in them. A barrier under 0.15 eV has none, nor has a path with no top between its ends, or an end that is held or that lies over a dip. The isotope ratio is from the harmonic partition functions of the modes above. An error of 0.1 eV is a factor of 18 at 125 °C, and of 6 at 400 °C.", "forward at 125 °C": {"log10_per_second": {"HSE06": 4.3, "HISS": 3.5, "LC-ωPBE": 3.6, "r²SCAN": 5.6, "r²SCAN+rVV10": 5.5, "RPBE": 5.9}, "spread_in_decades": 2.4, "rate_over_that_with_D_for_every_moving_H": 6.7}, "forward at 400 °C": {"log10_per_second": {"HSE06": 8.1, "HISS": 7.5, "LC-ωPBE": 7.6, "r²SCAN": 8.8, "r²SCAN+rVV10": 8.7, "RPBE": 9.0}, "spread_in_decades": 1.5, "rate_over_that_with_D_for_every_moving_H": 3.1}, "reverse at 125 °C": {"log10_per_second": {"HSE06": 5.1, "HISS": 3.3, "LC-ωPBE": 2.9, "r²SCAN": 5.1, "r²SCAN+rVV10": 5.2, "RPBE": 6.5}, "spread_in_decades": 3.6, "rate_over_that_with_D_for_every_moving_H": 2.1}, "reverse at 400 °C": {"log10_per_second": {"HSE06": 8.5, "HISS": 7.5, "LC-ωPBE": 7.2, "r²SCAN": 8.5, "r²SCAN+rVV10": 8.6, "RPBE": 9.3}, "spread_in_decades": 2.1, "rate_over_that_with_D_for_every_moving_H": 1.7}}, "electrons_in_HSE06": {"gap of Si₀.₇₅Ge₀.₂₅, eV": 1.01, "start": {"iao_charges": {"O213": -0.73, "H214": 0.4, "H215": 0.39, "Ge102": -0.11}, "hirshfeld_spins": {"Ge102": 0.43}, "localised orbitals over the valence edge of Si₀.₇₅Ge₀.₂₅": [{"eV": 0.57, "spin": "up", "filling": 1.0, "largest_shares": {"Ge102": 0.39, "O213": 0.06}}]}, "top": {"iao_charges": {"O213": -0.69, "H214": 0.4, "H215": 0.12, "Ge102": 0.3}, "hirshfeld_spins": {"Si97": 0.17, "H215": 0.16, "O213": 0.12, "Si90": 0.1}, "localised orbitals over the valence edge of Si₀.₇₅Ge₀.₂₅": [{"eV": 0.3, "spin": "up", "filling": 1.0, "largest_shares": {"H215": 0.17, "Si90": 0.1, "Si97": 0.09, "Ge89": 0.09}}]}, "end": {"iao_charges": {"O213": -0.8, "H214": 0.39, "H215": -0.12, "Ge102": 0.37}, "hirshfeld_spins": {"Si90": 0.34, "Si97": 0.09}, "localised orbitals over the valence edge of Si₀.₇₅Ge₀.₂₅": [{"eV": 0.59, "spin": "up", "filling": 1.0, "largest_shares": {"Si90": 0.28, "H215": 0.1, "Si97": 0.05, "Si76": 0.04}}]}}, "ends_in_HSE06": {"start": [{"atom": "O213", "bonds_angstrom": {"H214": 0.964, "H215": 0.965}, "bond_angles_degrees": [106.7]}, {"atom": "H214", "bonds_angstrom": {"O213": 0.964}}, {"atom": "H215", "bonds_angstrom": {"O213": 0.965}}, {"atom": "Ge102", "bonds_angstrom": {"Si94": 2.356, "Si105": 2.373, "Ge91": 2.399}, "bond_angles_degrees": [113.7, 115.9, 126.2]}], "end": [{"atom": "O213", "bonds_angstrom": {"H214": 0.96, "Ge102": 1.794}, "bond_angles_degrees": [112.1]}, {"atom": "H214", "bonds_angstrom": {"O213": 0.96}}, {"atom": "H215", "bonds_angstrom": {"Si97": 1.541}}, {"atom": "Ge102", "bonds_angstrom": {"O213": 1.794, "Si94": 2.403, "Si105": 2.407, "Ge91": 2.487}, "bond_angles_degrees": [100.4, 106.1, 106.4, 107.8, 117.2, 118.2]}]}, "near_atoms_in_HSE06_angstrom": {"start": {"H215": [-1.64, -0.05, 0.8], "O213": [-0.89, 0.51, 0.59], "Si97": [1.35, -1.28, -0.44], "H214": [-0.39, 0.62, 1.41], "O195": [1.21, -1.44, 1.23], "Ge89": [-0.57, -1.97, -1.65], "O155": [1.53, 0.84, 2.16], "Si90": [2.17, 0.71, -1.55], "Ge102": [-2.23, 2.43, -0.34], "Si117": [2.25, -0.6, 2.15], "O158": [0.2, 2.98, 2.05], "O212": [-3.27, -1.09, 0.69], "Si133": [1.7, 2.42, 2.15], "O178": [-1.94, -1.41, 2.95], "Si94": [-3.4, 0.9, -1.69], "Ge91": [-0.55, 3.67, -1.52], "Si141": [-2.84, -2.17, 1.82], "O154": [-1.97, -3.33, 1.12], "O183": [3.68, -0.58, 1.41], "Si98": [3.54, 2.12, -0.22], "Ge100": [3.09, -2.93, -0.59], "Si101": [-4.53, -0.52, -0.26], "Si82": [3.61, -0.51, -2.99], "Si105": [-3.01, 3.4, 1.68], "O209": [-1.9, 4.48, 2.2], "O150": [-3.57, 2.59, 2.98], "O143": [-4.3, 4.19, 1.11], "Si88": [-1.98, 4.9, -3.02]}, "top, those over 0.1 Å from the start": {"H215": [0.0, 0.0, 0.0], "O213": [-0.98, 0.76, 0.58], "Si97": [1.22, -1.17, -0.32], "H214": [-0.56, 1.05, 1.4], "O195": [1.28, -1.54, 1.36], "Ge102": [-2.02, 2.11, -0.15], "O212": [-3.35, -1.17, 0.64], "Ge100": [3.01, -2.87, -0.56], "O150": [-3.58, 2.68, 3.02], "O143": [-4.14, 4.07, 0.87]}, "end, those over 0.1 Å from the start": {"H215": [1.66, -0.11, -0.51], "O213": [-0.85, 0.67, 0.33], "Si97": [1.26, -1.55, -0.16], "H214": [-0.44, 0.82, 1.19], "O195": [1.19, -1.65, 1.51], "Si90": [2.37, 1.04, -1.88], "Ge102": [-1.95, 2.02, -0.13], "Si117": [2.24, -0.64, 2.24], "O212": [-3.37, -1.17, 0.67], "Ge100": [3.09, -3.03, -0.53], "Si105": [-2.93, 3.29, 1.66], "O143": [-4.08, 4.01, 0.79]}}, "other_routes_in_r²SCAN": ["Its top lies 0.01 eV over the given one's.", "Its top lies 0.16 eV over the given one's."], "run_times": ["r²SCAN relaxation in our DFT code (212 atoms): 55 s on 16 vCPUs (AMD EPYC).", "r²SCAN single point with a search for lower states in our DFT code, 5 runs (211 to 214 atoms): 92 to 664 s each on 16 vCPUs (AMD EPYC, Intel Xeon).", "sketches of the reaction's routes from a model of springs: 4 s on 2 vCPUs (Intel Xeon).", "searches for saddles and their ends with a learned potential, and not DFT (214 atoms): 110 s on one shared H100.", "r²SCAN single point in our DFT code, 4 runs (214 atoms): 88 to 143 s each on 16 vCPUs (Intel Xeon).", "r²SCAN relaxation of a reaction's end in our DFT code, 9 runs (211 to 214 atoms): 92 to 778 s each on 16 vCPUs (AMD EPYC, Intel Xeon).", "r²SCAN elastic band in our DFT code, 3 runs (214 atoms): 2,765 to 9,064 s each on 16 vCPUs (Intel Xeon).", "HSE06 relaxation in our DFT code (212 atoms): 258 s on 16 vCPUs (AMD EPYC).", "HSE06 single point with a search for lower states in our DFT code (212 atoms): 30 s on one H200.", "HSE06 relaxation of a reaction's end in our DFT code, 3 runs (211 to 214 atoms): 19 to 26 s each on one H100.", "HSE06 elastic band in our DFT code (214 atoms): 365 s on one H100.", "HSE06 single point with a search for lower states in our DFT code, 4 runs (211 to 214 atoms): 30 to 43 s each on one H100.", "HISS single point with a search for lower states in our DFT code, 4 runs (211 to 214 atoms): 45 to 71 s each on one H100.", "HISS single point with a search for lower states in our DFT code (212 atoms): 56 s on one H200.", "RPBE single point with a search for lower states in our DFT code, 5 runs (211 to 214 atoms): 79 to 241 s each on 16 vCPUs (AMD EPYC, Intel Xeon).", "r²SCAN+rVV10 single point with a search for lower states in our DFT code, 5 runs (211 to 214 atoms): 133 to 219 s each on 16 vCPUs (AMD EPYC, Intel Xeon).", "LC-ωPBE single point with a search for lower states in our DFT code, 5 runs (211 to 214 atoms): 63 to 102 s each on one H100.", "r²SCAN displacements of hydrogen in our DFT code, 3 runs (214 atoms): 477 to 808 s each on 16 vCPUs (Intel Xeon)."]}